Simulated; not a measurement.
{"formula": "K2UPuTe4", "space_group": "P2/m", "property": "plasma frequency and Fermi velocity", "method": {"name": "r²SCAN+rVV10", "program": "The DFT code and BoltzTraP2 26.3.1", "known_error": "In our tests on 28 metals, its plasma frequencies missed the measured ones by 13% in the median and were mostly too high, most of all in the magnets Fe and FeSn, at 1.7 and 2.6 times the measured."}, "notes": ["BoltzTraP2 interpolated the bands from 534 irreducible k-points. The sums over the Fermi surface are at 300 K, without spin–orbit coupling. The plasma frequency is Drude's, unscreened. All electrons are taken to have one mean free path λ, which isn't calculated. Correlations that make electrons heavier are left out.", "In reality an actinide's 5f bands are much changed by spin–orbit coupling and by correlation, which are left out, so these figures are only a rough guide wherever those bands reach the Fermi level.", "These are the figures of the magnetic order that is given, and can change much with that order.", "The remaining notes are on the crystal's structure and ground state.", "A partly filled 5f shell has several states in r²SCAN, and a calculation can end in one that is up to 0.1 eV per atom above the lowest, with another gap and another ranking of the magnetic orders. In our tests, r²SCAN's volumes for metals with moments on uranium, plutonium or americium ran from 6% too small to 15% too large.", "The ground state's moments on uranium and plutonium are the spins alone, without the orbital moments that spin–orbit coupling brings. The real moments on uranium and plutonium, and their order, may be quite different, and in many such metals they vanish.", "r²SCAN+rVV10 can give a metal moments that are too large, or that the real one lacks, and can choose the wrong order."], "caution": "Some of these results are doubtful; see the notes after them.", "values": {"plasma_frequency_eV": 0.58, "rms_fermi_velocity_1e5_m_per_s": 1.27, "resistivity_times_mean_free_path_1e-16_ohm_m2": 233, "lowest_plasma_frequency_eV": 0.05, "highest_plasma_frequency_eV": 0.98, "resistivity_times_mean_free_path_along_best_axis_1e-16_ohm_m2": 94.7, "resistivity_times_mean_free_path_along_worst_axis_1e-16_ohm_m2": null, "spin_polarisation_of_current_percent": 100}, "structure": {"cell": {"a": 7.917, "b": 4.579, "c": 8.512, "beta": 108.16}, "sites": [["K", "1a", 0, 0, 0], ["K", "1e", 0.5, 0.5, 0], ["U", "1f", 0, 0.5, 0.5], ["Pu", "1g", 0.5, 0, 0.5], ["Te", "2m", 0.2378, 0, 0.7167], ["Te", "2n", 0.2609, 0.5, 0.2842]], "relaxed_in": "r²SCAN+rVV10", "starting_structure": "a calculated one from the Alexandria database"}, "ground_state": {"method": "r²SCAN+rVV10", "program": "dft", "energy_above_hull_meV_per_atom": 0, "magnetic_order": "ferromagnetic", "kind_of_order_is_decided_in_this_method": false}, "notes_on_the_results": {"notes": ["The plasma frequency is 0.98 eV along b, 0.26 along a and 0.05 normal to the ab plane, with a root mean square of 0.58.", "The resistivity times λ is 94.7 × 10⁻¹⁶ Ω m² along b, 457 along a and 8400 normal to the ab plane, with a harmonic mean of 233. A product of over 999 isn't given as a value, since it is only rough, and the k-mesh's noise can make it far too low.", "The mean plasma frequency is 0.58 eV for the majority spin and 0.00 eV for the minority spin, which add in squares. In these sums the two spins have 0.30 and 0.00 states per eV and atom. With one relaxation time, the current's spin polarisation is 100%, in favour of the majority spin.", "A plasma frequency under 0.2 eV may be mostly the k-mesh's noise.", "In this method it has few carriers, whose number rests on a slight overlap of the bands, so these figures are only rough.", "The remaining notes are on the crystal's structure and ground state.", "The magnetic order is undecided, since the lowest states are too close to rank with confidence.", "A distortion to a lower symmetry shifts atoms by up to 0.01 Å, which is averaged out in the structure that is given.", "DFT can miss strong correlation in the 5f bands of uranium and plutonium, so the real states at the Fermi level may be quite different.", "Spin–orbit coupling takes the ground state's density of states at the Fermi level from 0.27 to 0.35 per eV per atom."]}, "run_times": {"this_property": ["r²SCAN+rVV10 single point with band energies, with its SCF unconverged, 3 runs (8 atoms, 300 k-points, spin-polarised): from 4.6 min (bands at 78 k-points) to 6.2 min (bands at 534 k-points) on 16 vCPUs (Intel Xeon), summing to 15 min.", "r²SCAN+rVV10 single point with band energies, 8 runs (8 atoms, 300 k-points, spin-polarised): from 4.9 min (bands at 534 k-points) to 14 min (bands at 200 k-points) on 16 vCPUs, summing to 66 min.", "BoltzTraP2, band interpolation and Boltzmann transport, 3 runs (8 atoms, 7 bands): from 3 s (78 irreducible k-points) to 4 s (534 irreducible k-points) on 4 vCPUs (AMD EPYC), summing to 10 s.", "Together these used 22 vCPU-hours."]}}